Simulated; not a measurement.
{"material": "amorphous SiO₂/largely crystalline HfO₂ with an oxide layer of 50% Lu and 50% Nd", "family": "dipole layers between amorphous silica and largely crystalline hafnia", "design": {"dopant": "Lu", "codopant": "Nd", "share": 50}, "added_cations_1e14_per_cm2": {"Lu": 3.63, "Nd": 3.63}, "method": "Learned potentials made this structure. NEP89 quenched the two films, and PET-MAD relaxed them, and then, with every mass set to 25 u, melted the middle of the stack at 5000 K, held it at 3200 K for 4.5 ps, cooled it to 1400 K in 9 ps and then to 100 K, and relaxed it. r²SCAN in our DFT code at 500 eV (PAW, Γ point, dipole correction) then relaxed it for up to 12 steps, towards 0.12 eV/Å. Atoms tagged 0 stayed where the potentials put them, and those tagged 2 moved as one body. The undoped stacks' and crystalline oxides' values were calculated beforehand in our DFT code, with the same PAW files. A threshold shift is the vacuum step of a blank, which is the same stack with a layer of HfO₂, less this stack's. The learned potential is poor for open 4f shells, so it melted La in place of Nd, and only the DFT relaxation tells the two apart. There Nd is trivalent, with its 4f electrons held in the core, so their levels are left out of the gap.", "check_against_measurements": "This method missed its check: for six elements, differences between mean shifts were 0.32 V off, where 0.25 was allowed and predicting no change gives 0.44. That supports a large change's direction, and not its size. The other quantities are unchecked. No measured shift was compared for Lu. No measured shift was compared for Nd.", "limits": "There is no silicon channel, gate metal or fixed charge, and the layer was put at the interface by hand. The potentials have no explicit long-range electrostatics. PET-MAD's energies favour large dipoles more than r²SCAN's do, so it probably exaggerates differences between layers. The slab's free faces can set its gap. The melt's height is fixed by an assumed volume for each oxide, which the added thickness mostly repeats.", "note": "This is one small glass. Its step scatters from glass to glass by 0.6 to 1.2 V, depending on the layer, so only the mean of many is a prediction. A state's shares are as our DFT code divides it among the atoms, and another division would give other shares.", "caution": "Some of these results are doubtful; see the notes after them.", "zero_of_the_shifts": "The blank only adds HfO₂ to HfO₂, which should shift nothing, yet its vacuum step lies 0.26 ± 0.05 V from that of the stack with no layer, for an unknown cause. So the zero of these shifts is unsure by about that much, and those from the blank were mostly more negative than the measured ones.", "threshold_shift_of_all_cells_V": {"mean": -0.295, "standard_error": 0.064, "cells": 128, "mean_from_the_stack_with_no_layer": -0.03}, "r2SCAN": {"vacuum_step_hafnia_less_silica_eV": -1.592, "slab_gap_eV": 3.925, "highest_filled_state_shares": {"Si": 0.02, "O": 0.92, "Hf": 0.02, "Lu": 0.03, "Nd": 0.0}, "lowest_empty_state_shares": {"Si": 0.0, "O": 0.43, "Hf": 0.54, "Lu": 0.01, "Nd": 0.03}, "threshold_shift_V": 0.741, "largest_force_left_eV_per_angstrom": 0.09, "dopants": {"Lu": {"effective_coordination_number": 5.05, "oxygen_bond_angstrom": 2.201, "share_of_its_oxygens_on_Si": 0.44, "share_of_its_oxygens_on_Hf": 0.67}, "Nd": {"effective_coordination_number": 5.2, "oxygen_bond_angstrom": 2.418, "share_of_its_oxygens_on_Si": 0.5, "share_of_its_oxygens_on_Hf": 0.68}}, "Si_O_Si_bridges": 41, "oxygens_on_one_Si": 14, "O_O_bonds": 0}, "structure_from_the_learned_potentials": {"cell_angstrom": [10.5, 10.5, 29.0], "elements": "Si O Si O O O O O O Si O O O O Si Si O Si O Si O O O O Si O Si Si O O Si O O Si Si Si O O O Si O Si O O O Si Si Si Si O O O O O O O O O O O Si Si O O Si O O Si O O O O O O O Hf Hf O O Hf O O O Hf O O Hf O Hf O O Hf O Hf O O Hf Hf O O Hf O O Hf O O O O Hf Hf Hf O O O O O Hf O Hf O O O O O O O O Hf Hf O O O Hf Hf Hf O O O O O O Hf Hf O Lu O O O Nd Nd O Lu Lu O O O O O Lu Nd O O Nd O", "tags": "00010100001101010001111001111001111101100101001000011001000111011110001111212111112121212121211111221211212122221112212222211211122122121222122211111111111111111111", "positions_angstrom": [[9.522, 5.212, 6.291], [1.116, 10.161, 7.501], [8.882, 2.516, 6.284], [0.732, 10.359, 11.271], [2.77, 6.05, 5.458], [4.714, 0.283, 16.044], [8.828, 3.955, 5.507], [6.67, 3.954, 8.857], [2.35, 8.626, 5.576], [1.227, 9.735, 5.911], [9.392, 8.864, 12.596], [1.197, 4.369, 16.409], [7.623, 1.512, 6.017], [4.63, 8.119, 10.055], [9.323, 7.994, 6.23], [3.447, 4.436, 8.993], [2.025, 3.406, 5.196], [4.542, 7.228, 8.741], [2.175, 1.933, 7.246], [1.958, 9.618, 10.512], [9.671, 1.016, 13.199], [0.912, 1.975, 9.426], [2.256, 2.447, 11.806], [5.944, 7.46, 7.922], [6.15, 8.318, 6.542], [4.865, 5.319, 12.355], [6.404, 5.706, 12.525], [10.344, 7.842, 9.31], [2.655, 0.137, 9.451], [8.635, 5.38, 7.658], [1.447, 2.0, 5.789], [6.85, 9.351, 10.28], [6.089, 2.227, 10.903], [5.943, 8.235, 10.993], [9.799, 5.217, 11.07], [1.361, 3.04, 10.613], [1.71, 0.561, 5.068], [4.282, 3.109, 9.41], [5.423, 8.736, 12.476], [3.375, 7.465, 6.026], [9.518, 6.581, 5.448], [4.26, 1.202, 14.73], [7.717, 8.217, 6.123], [4.361, 5.723, 9.296], [3.365, 7.484, 7.652], [2.111, 4.739, 6.172], [10.367, 10.161, 12.604], [8.258, 4.146, 8.633], [6.875, 0.624, 7.183], [3.033, 4.495, 7.467], [9.944, 7.774, 7.736], [5.657, 2.047, 14.528], [9.61, 5.871, 12.532], [5.924, 9.937, 6.635], [8.842, 2.826, 7.882], [8.468, 0.86, 10.588], [4.935, 7.755, 5.571], [0.576, 4.932, 6.67], [10.242, 9.147, 5.542], [1.348, 8.364, 9.682], [8.193, 10.086, 9.671], [5.844, 2.641, 9.35], [5.98, 1.523, 8.175], [9.316, 8.947, 9.841], [3.864, 9.104, 13.008], [8.657, 4.485, 10.156], [6.748, 6.842, 11.307], [1.67, 0.915, 8.399], [10.326, 1.927, 5.912], [8.086, 10.448, 8.028], [2.156, 4.316, 9.928], [2.93, 9.127, 11.677], [8.422, 1.003, 20.33], [1.479, 6.246, 20.233], [1.442, 4.671, 23.927], [10.175, 0.387, 15.273], [8.447, 6.116, 22.397], [1.618, 8.768, 19.582], [8.567, 1.732, 15.802], [6.934, 0.73, 15.573], [9.401, 7.155, 15.122], [1.286, 1.365, 20.251], [6.69, 2.28, 21.921], [9.886, 2.548, 19.833], [1.435, 2.228, 23.864], [5.032, 6.431, 20.251], [3.19, 3.523, 23.503], [3.047, 6.452, 18.038], [6.692, 3.53, 23.508], [10.24, 4.107, 18.61], [4.945, 9.922, 23.924], [1.461, 5.277, 18.188], [10.188, 7.523, 21.906], [3.348, 7.418, 19.686], [9.368, 9.057, 18.962], [9.952, 1.6, 18.121], [1.458, 3.546, 14.585], [3.273, 2.352, 19.794], [6.695, 10.25, 22.11], [8.448, 9.928, 23.922], [6.663, 1.979, 19.729], [3.195, 4.994, 22.112], [4.01, 0.154, 13.525], [4.656, 0.07, 18.103], [10.191, 10.249, 22.1], [5.146, 3.223, 19.239], [3.19, 2.273, 21.916], [6.859, 6.566, 13.855], [4.945, 0.865, 22.402], [10.195, 8.777, 23.49], [1.442, 0.862, 22.389], [10.183, 2.277, 21.91], [9.97, 3.708, 14.609], [7.153, 0.188, 13.656], [7.45, 7.459, 17.787], [8.443, 2.235, 23.873], [4.945, 6.112, 22.4], [10.467, 6.784, 17.947], [3.196, 8.775, 23.494], [6.705, 7.528, 21.915], [3.198, 7.522, 21.911], [3.197, 10.246, 22.103], [4.939, 4.674, 23.932], [0.178, 9.528, 16.664], [2.935, 0.983, 18.267], [1.444, 7.48, 23.859], [2.317, 3.853, 19.238], [9.184, 8.068, 16.925], [10.402, 7.571, 19.826], [8.454, 7.484, 23.872], [6.694, 5.001, 22.118], [0.778, 1.825, 15.84], [8.442, 0.869, 22.395], [1.444, 6.108, 22.393], [9.789, 3.248, 16.725], [4.938, 2.23, 23.877], [8.487, 6.58, 20.226], [4.95, 7.481, 23.87], [8.444, 4.678, 23.928], [10.193, 4.995, 22.108], [4.94, 0.804, 20.197], [6.7, 8.778, 23.5], [10.19, 3.524, 23.499], [1.446, 9.922, 23.914], [0.884, 10.477, 18.518], [7.986, 3.461, 19.613], [8.215, 4.515, 16.6], [8.097, 9.508, 15.73], [4.311, 3.216, 12.346], [6.998, 5.282, 18.622], [3.157, 2.358, 14.628], [7.709, 8.551, 13.748], [8.517, 5.226, 14.437], [6.536, 0.802, 17.971], [4.681, 8.801, 18.864], [0.798, 9.802, 13.929], [3.205, 8.075, 14.001], [0.163, 3.847, 11.337], [7.786, 1.829, 12.274], [1.052, 7.218, 13.709], [1.995, 5.151, 13.7], [7.258, 4.284, 12.755], [7.08, 8.571, 19.796], [10.319, 6.41, 10.071]]}, "structure_after_r2SCAN": {"cell_angstrom": [10.5, 10.5, 29.0], "elements": "Si O Si O O O O O O Si O O O O Si Si O Si O Si O O O O Si O Si Si O O Si O O Si Si Si O O O Si O Si O O O Si Si Si Si O O O O O O O O O O O Si Si O O Si O O Si O O O O O O O Hf Hf O O Hf O O O Hf O O Hf O Hf O O Hf O Hf O O Hf Hf O O Hf O O Hf O O O O Hf Hf Hf O O O O O Hf O Hf O O O O O O O O Hf Hf O O O Hf Hf Hf O O O O O O Hf Hf O Lu O O O Nd Nd O Lu Lu O O O O O Lu Nd O O Nd O", "tags": "00010100001101010001111001111001111101100101001000011001000111011110001111212111112121212121211111221211212122221112212222211211122122121222122211111111111111111111", "positions_angstrom": [[9.522, 5.212, 6.291], [1.116, 10.161, 7.501], [8.882, 2.516, 6.284], [0.797, 10.479, 11.087], [2.77, 6.05, 5.458], [4.952, 0.518, 15.754], [8.828, 3.955, 5.507], [6.67, 3.954, 8.857], [2.35, 8.626, 5.576], [1.227, 9.735, 5.911], [9.696, 8.799, 12.411], [1.319, 4.405, 15.936], [7.623, 1.512, 6.017], [4.581, 8.174, 10.016], [9.323, 7.994, 6.23], [3.455, 4.454, 8.99], [2.025, 3.406, 5.196], [4.542, 7.228, 8.741], [2.175, 1.933, 7.246], [1.985, 9.592, 10.436], [9.734, 1.003, 13.039], [1.001, 2.012, 9.458], [2.22, 2.616, 11.954], [5.944, 7.46, 7.922], [6.15, 8.318, 6.542], [4.786, 5.579, 12.294], [6.331, 5.89, 12.504], [10.314, 7.835, 9.299], [2.714, 0.107, 9.39], [8.635, 5.38, 7.658], [1.447, 2.0, 5.789], [6.774, 9.472, 10.243], [6.098, 2.24, 10.873], [5.874, 8.366, 10.975], [9.785, 5.238, 11.014], [1.388, 3.092, 10.638], [1.71, 0.561, 5.068], [4.282, 3.124, 9.422], [5.3, 8.825, 12.422], [3.375, 7.465, 6.026], [9.518, 6.581, 5.448], [4.432, 1.358, 14.412], [7.717, 8.217, 6.123], [4.385, 5.725, 9.294], [3.365, 7.484, 7.652], [2.111, 4.739, 6.172], [10.502, 10.202, 12.444], [8.258, 4.146, 8.633], [6.875, 0.624, 7.183], [3.033, 4.495, 7.467], [9.944, 7.774, 7.736], [5.889, 2.021, 13.971], [9.524, 5.95, 12.414], [5.924, 9.937, 6.635], [8.842, 2.826, 7.882], [8.505, 0.867, 10.539], [4.935, 7.755, 5.571], [0.576, 4.932, 6.67], [10.242, 9.147, 5.542], [1.317, 8.358, 9.638], [8.176, 10.09, 9.653], [5.843, 2.644, 9.33], [5.98, 1.523, 8.175], [9.232, 8.888, 9.832], [3.785, 9.156, 12.998], [8.646, 4.466, 10.151], [6.766, 7.033, 11.325], [1.67, 0.915, 8.399], [10.326, 1.927, 5.912], [8.086, 10.448, 8.028], [2.187, 4.355, 9.958], [2.789, 8.999, 11.693], [8.705, 0.989, 19.928], [1.748, 6.211, 19.831], [1.71, 4.675, 23.516], [10.329, 0.421, 15.087], [8.715, 6.12, 21.986], [1.856, 8.733, 19.213], [8.677, 1.776, 15.482], [7.11, 0.675, 15.316], [9.521, 7.179, 14.842], [1.553, 1.404, 19.853], [6.958, 2.284, 21.51], [10.164, 2.518, 19.413], [1.703, 2.232, 23.453], [5.306, 6.404, 19.817], [3.458, 3.528, 23.092], [3.245, 6.513, 17.568], [6.96, 3.534, 23.096], [10.555, 4.084, 18.244], [5.213, 9.926, 23.512], [1.703, 5.262, 17.663], [10.457, 7.527, 21.495], [3.581, 7.372, 19.251], [9.54, 8.987, 18.659], [10.225, 1.564, 17.688], [1.5, 3.505, 13.921], [3.548, 2.398, 19.371], [6.963, 10.254, 21.699], [8.716, 9.932, 23.51], [6.966, 1.946, 19.331], [3.463, 4.998, 21.7], [3.887, 0.248, 13.379], [4.903, 0.057, 17.794], [10.459, 10.254, 21.689], [5.459, 3.206, 18.819], [3.458, 2.277, 21.505], [6.85, 6.661, 13.855], [5.213, 0.869, 21.99], [10.463, 8.781, 23.078], [1.71, 0.866, 21.978], [10.452, 2.281, 21.499], [10.019, 3.742, 14.247], [7.287, 0.004, 13.438], [7.627, 7.401, 17.437], [8.711, 2.239, 23.462], [5.213, 6.117, 21.989], [10.699, 6.765, 17.55], [3.464, 8.78, 23.083], [6.973, 7.532, 21.504], [3.466, 7.526, 21.5], [3.465, 10.25, 21.692], [5.207, 4.678, 23.52], [0.41, 9.506, 16.394], [3.182, 0.974, 17.91], [1.712, 7.484, 23.448], [2.692, 3.889, 18.697], [9.373, 8.076, 16.653], [10.652, 7.506, 19.434], [8.722, 7.488, 23.461], [6.962, 5.005, 21.707], [0.968, 1.909, 15.384], [8.711, 0.873, 21.984], [1.712, 6.112, 21.982], [10.029, 3.292, 16.339], [5.206, 2.235, 23.466], [8.722, 6.516, 19.841], [5.218, 7.485, 23.459], [8.712, 4.683, 23.517], [10.462, 4.999, 21.696], [5.195, 0.816, 19.795], [6.968, 8.782, 23.088], [10.458, 3.528, 23.088], [1.714, 9.926, 23.503], [1.194, 10.458, 18.174], [8.269, 3.429, 19.211], [8.384, 4.518, 16.361], [8.339, 9.548, 15.517], [4.5, 3.426, 12.233], [7.201, 5.233, 18.316], [3.46, 2.643, 14.359], [7.984, 8.458, 13.547], [8.523, 5.23, 14.263], [6.822, 0.668, 17.641], [4.935, 8.78, 18.51], [0.962, 9.896, 13.742], [3.197, 8.176, 14.08], [0.155, 3.876, 11.331], [7.764, 1.784, 12.247], [1.129, 7.31, 13.519], [1.982, 5.24, 13.334], [7.09, 4.42, 12.665], [7.294, 8.488, 19.394], [10.335, 6.368, 9.979]]}, "notes_on_the_results": {"known_limit": "Where our DFT code holds a lanthanide's 4f shell in the core, it uses pslibrary's PAW files with an added f projector. That projector was set by agreement with VASP, so a repeat in VASP isn't wholly independent. "}, "run_times": ["melt and quench of 2 cells with the learned potential PET-MAD, 64 runs (164 atoms): 2,451 to 6,297 s each on 4 vCPUs (AMD EPYC, Intel Xeon).", "r²SCAN relaxation in our DFT code, 128 runs (164 atoms): 128 to 1,250 s each on 16 vCPUs (AMD EPYC, Intel Xeon).", "HSE06 single point in our DFT code, 4 runs (164 atoms): 422 to 1,020 s each on 16 vCPUs (AMD EPYC, Intel Xeon)."]}